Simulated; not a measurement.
{"formula": "CsHo3Te5", "space_group": "Pnma", "property": "refractive index and optical absorption", "method": {"name": "r²SCAN+rVV10 by independent particles, moved to HSE06's gap, without excitons, local fields, phonons or spin–orbit coupling", "program": "our DFT code", "known_error": "We have no test with 4f electrons held in the core, and in our tests on 54 other crystals with direct gaps over 1.2 eV, it missed the refractive index measured below the gap by 3% on average."}, "notes": ["If p, d or f levels of Te form a band edge, spin–orbit coupling mixes them, which can brighten a weak or forbidden transition, though not one that parity forbids, and can shrink the spread between polarisations. The 4f electrons of Ho are held in the core, so every transition from or to them is missing, and the real crystal can absorb light below these onsets.", "The onsets share the error of HSE06's gap. In our tests on six semiconductors with 4f electrons in the core, HSE06's gap was narrower than the measured one, mostly an edge of absorption, by 0.35 eV on average and by up to 0.6.", "The remaining notes are on the crystal's structure and ground state.", "Ho is calculated as trivalent, with its 4f electrons held in the core, so their moment and levels are left out. Its PAW file is pslibrary's, regenerated with an added f projector that was set by agreement with VASP.", "Without spin–orbit coupling, a narrow gap in r²SCAN+rVV10 of a compound of Sb, Te, Hg or Tl can be too wide as well as too narrow.", "With spin–orbit coupling a gap in r²SCAN+rVV10 is usually too narrow, so it needn't be nearer the real one than the gap without.", "The ground state's values with spin–orbit coupling are our DFT code's without it, plus the changes that VASP finds in r²SCAN, since our DFT code can't add it with our PAW files that hold 4f electrons in the core."], "caution": "Some of these results are doubtful; see the notes after them.", "values": {"refractive_index_at_long_wavelengths": 2.67, "electronic_permittivity": 7.15, "refractive_index_at_589_nm": 3.15, "refractive_index_at_589_nm_by_polarisation": {"along a": 3.18, "along b": 3.19, "along c": 3.08}, "birefringence_at_long_wavelengths": 0.094, "birefringence_at_589_nm": 0.114, "abbe_number": null, "onset_of_direct_absorption_at_1_per_μm_eV": 2.14, "onset_above_band_gap_eV": 0.78, "onset_of_direct_absorption_at_10_per_μm_eV": 2.55, "direct_absorption_at_589_nm_per_μm": 0.96, "efficiency_of_an_ideal_solar_cell_0.5_μm_thick_by_direct_absorption_percent": 13.8}, "structure": {"cell": {"a": 23.736, "b": 4.359, "c": 12.832}, "sites": [["Cs", "4c", 0.086, 0.25, 0.1387], ["Ho", "4c", 0.1763, 0.25, 0.7974], ["Ho", "4c", 0.196, 0.25, 0.4498], ["Ho", "4c", 0.4444, 0.25, 0.1097], ["Te", "4c", 0.048, 0.25, 0.7758], ["Te", "4c", 0.068, 0.25, 0.4415], ["Te", "4c", 0.3041, 0.25, 0.7903], ["Te", "4c", 0.3146, 0.25, 0.1232], ["Te", "4c", 0.3231, 0.25, 0.4583]], "relaxed_in": "r²SCAN+rVV10", "starting_structure": "a calculated one from the Materials Project"}, "ground_state": {"method": "r²SCAN+rVV10", "program": "our DFT code", "energy_above_hull_meV_per_atom": 0, "magnetic_order_without_4f_moments": "none"}, "notes_on_the_results": {"notes": ["Every transition is moved up by 0.31 eV, which makes the least direct gap 1.36 eV, as in HSE06. That is also its band gap.", "The transition across r²SCAN+rVV10's least direct gap, at Γ, is forbidden or nearly so: its Kane energy 2|p|²/m is under 0.01 eV. The first transition at that point whose mean Kane energy is 1 eV or more lies 0.73 eV higher.", "Direct absorption that is under 1 per μm, but can still matter in a thick piece, begins at the least direct gap of 1.36 eV.", "Some polarisation reaches 1 per μm at 1.95 eV, and at 2.38 eV all of them do, a spread of 0.43 eV. By axis, it is first reached at 2.38 eV along a, 1.95 eV along b and 2.00 eV along c. In between, the strongest absorption falls back to 1.3 per μm, at 2.06 eV.", "Up to 8 eV, the mean ε₂, smoothed by 0.1 eV, has peaks of 10 at 2.9 eV and 8.5 at 5.3 eV.", "Light of 589 nm lies above the direct gap, so the index there is the real part of a complex one, which we haven't tested and which can change fast with the wavelength. The mean index rises by 0.8587 from 656 to 486 nm, for an Abbe number of 2.5, which doesn't count, since the crystal absorbs at or near those wavelengths.", "Sunlight (AM1.5G) offers 34.2 mA/cm² above the band gap of 1.36 eV, of which a film 500 nm thick on a mirror, with no reflection at its front, absorbs 14.4. With only the radiative loss of a perfect absorber with that gap, a film's efficiency would be 13.8%.", "Spin–orbit coupling, which is left out, narrows the least direct gap by an estimated 0.26 eV, and may move the onsets by as much. The absorption at 589 nm could then be much stronger.", "The remaining notes are on the crystal's structure and ground state.", "The ground state's band edges weren't searched for again with spin–orbit coupling, so its gap with that may be too wide."]}, "run_times": {"this_property": ["Our DFT code, HSE06 single point with band energies (36 atoms, 6 k-points, bands at 7 k-points): 45 min on 32 vCPUs (AMD EPYC).", "Our DFT code, r²SCAN+rVV10 single point with independent-particle optics (36 atoms, 16 k-points, 8-point k-mesh for the optics, 527 bands, k·p interpolation between the k-points): 2.4 min on 16 vCPUs (AMD EPYC).", "Our DFT code, r²SCAN+rVV10 single point with independent-particle optics (36 atoms, 16 k-points, 1 k-point for the optics, 121 empty bands): 73 s on 16 vCPUs (AMD EPYC).", "Together these used 25 vCPU-hours."]}}